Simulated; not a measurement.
{"formula": "Ba2Cu3AgAs4", "space_group": "P-4m2", "property": "optical response and colour of a metal", "method": {"name": "r²SCAN", "program": "dft", "known_error": "In our tests on 21 metals, its reflectance near 633 nm missed the measured one by 4 percentage points in the median, but by 19 to 28 in copper, TiN and AuAl₂, and in an earlier test by 38 in VN."}, "notes": ["The spectrum is that of independent particles, without local fields or spin–orbit coupling. The free electrons' damping isn't calculated, but taken as 0.1 eV. The transitions between bands are smeared by 0.1 eV, and their lifetimes, which would smooth peaks and dips, are left out.", "A reflectance is a flat surface's at normal incidence, and the colour is that of its mirror reflection in daylight. They and ε are means over polarisations. The film is free-standing and has that mean ε, and the sunlight is AM1.5G. The sphere is far smaller than the wavelength, and a value for a range is a mean over photon energy. The dip is the lowest clear local minimum from 390 to 750 nm, and its place is only rough.", "r²SCAN puts the filled d bands of Cu too high, so any transitions from them begin too low, in a true metal by some tenths of an eV.", "The lowest plasmon is taken as the first energy at which ε₁ rises through zero with an ε₂ under 2, or under 5 if that zero is sharp. The strongest peak of energy loss can lie far higher. Over 8 eV ε₁ often grazes zero, so the plasmon can be many eV wide, and another zero could have counted. Its energy hasn't been tested against measurement."], "values": {"unscreened_plasma_energy_of_free_electrons_eV": 4.13, "least_unscreened_plasma_energy_over_polarisations_eV": 2.2, "polarisation_of_plasmon_and_onset": "across c", "lowest_plasmon_eV": 12.66, "interband_onset_eV": null, "reflectance_percent": {"450 nm": 37, "550 nm": 29, "633 nm": 29, "650 nm": 32}, "permittivity_at_633_nm": {"ε1": 3.3, "ε2": 4.4}, "dip_in_reflectance": {"wavelength_nm": 590, "reflectance_percent": 26}, "interband_ε2": {"0.5 eV": 51, "0.75 eV": 30, "1 eV": 11, "1.25 eV": 6.6, "1.5 eV": 5.9, "2 eV": 4.1, "3 eV": 12, "5 eV": 7.6}, "colour_CIELAB": {"L*": 61, "a*": 1, "b*": -10, "C*": 10}, "sunlight_absorbed_by_an_opaque_piece_percent": 51, "daylight_through_a_10_nm_film_percent": 53, "width_of_hyperbolic_range_eV": 0.0, "absorption_of_a_small_sphere_in_water_um2_per_um3": {"400 to 700 nm": 14, "700 to 1350 nm": 12}, "mean_interband_ε2_from_800_to_2500_nm": 18}, "structure": {"cell": {"a": 4.498, "c": 10.256}, "sites": [["Ba", "2g", 0, 0.5, 0.2513], ["Cu", "1a", 0, 0, 0], ["Cu", "2g", 0, 0.5, 0.6128], ["Ag", "1b", 0.5, 0.5, 0], ["As", "1c", 0.5, 0.5, 0.5], ["As", "1d", 0, 0, 0.5], ["As", "2g", 0, 0.5, 0.8614]], "relaxed_in": "r²SCAN", "starting_structure": "a calculated one from the Alexandria database"}, "ground_state": {"method": "r²SCAN", "program": "dft", "energy_above_hull_meV_per_atom": 31, "magnetic_order": "none"}, "notes_on_the_results": {"notes": ["The free electrons' plasma energy is 4.13 eV (4.8 across c and 2.2 along c). The plasmon is given for light polarised across c, where the crystal conducts best. That polarisation's ε₁ first rises through zero at 1.95 eV, but with an ε₂ of 5.0 that is too damped to count as a plasmon. With such a loss a zero counts only if its width is under a fifth of its energy, and this one's width is 0.64 eV. The lowest zero that is sharp, or has little loss, is the plasmon at 12.66 eV.", "Up to 8 eV, the mean ε₂ of the transitions between bands has a local peak of 14 at 3.3 eV. For light polarised across c, the ε₂ of the transitions between bands is already over 1 at 0.3 eV, the lowest energy that is looked at, so no onset is given. A clear window, in which it stays under 1 just above the plasmon, is looked for only where the plasmon lies under 5 eV.", "At 633 nm, depending on the polarisation, it reflects 30% across c and 28% along c, a contrast of 2 points.", "Between 0.5 and 5 eV, a small sphere of it in water absorbs with its most prominent peak at 1.84 eV, where its cross-section for each volume is 23 μm² per μm³ and ε is −1.6 + 5.6i for the polarisation that absorbs most. By 5 eV that cross-section has risen further, to 56. The sphere's plasmon needs ε₁ near −3.5 and a small ε₂.", "From 4.11 eV to 5.05 eV, ε₁ is negative for one polarisation and positive for another, and that is the widest of several such stretches. But to count as hyperbolic it has to be larger in size than ε₂ in both, and no such range is 0.05 eV wide. Within that stretch it comes nearest at 4.32 eV, where ε is −0.75 + 8.6i across c and 1.7 + 7.3i along c."]}, "run_times": {"this_property": ["r²SCAN single point with independent-particle optics (10 atoms, 294 k-points, 147-point k-mesh for the optics, 150 bands, k·p interpolation between the k-points): 96 s on 4 vCPUs (AMD EPYC)."]}}